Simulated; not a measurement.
{"formula": "Ba3Ag4Sn4", "space_group": "Immm", "property": "relaxed structure and formation energy", "method": {"name": "r²SCAN", "program": "dft", "known_error": "On alloys and other crystals with few anions or none in our tests, it missed measured formation enthalpies by 0.05 eV per atom and volumes by 1.5% on average. Its competing phases and elements may have used any of our builds. Put on one zero, their energies agreed within 0.13 meV per atom in nine of ten, but about one magnetic run in fifty ended in another state."}, "notes": ["A learned potential took the relaxation's first steps, and DFT finished it. No distortion of lower symmetry was looked for, except any that an order of spins or orbitals brings, so the crystal may be unstable against one.", "The values with spin–orbit coupling rest on a further run, with no atom moved. All the others leave it out.", "The hull is built from a list of measured and predicted phases of these elements, in the same method. Most of those were relaxed by a learned potential and then loosely by DFT, which in a few left the potential's cell as it was.", "In our tests the cohesive energies of 22 transition metals missed by 0.4 eV per atom on average, and a compound carries its elements' errors in proportion.", "The states at the Fermi level are averaged over about 0.1 eV.", "A label such as Ba1 counts that element's sites, in the structure's order.", "The formation energy is relative to bcc Ba, fcc Ag and grey Sn.", "Our list of phases has no other structure of this formula, so none was compared.", "r²SCAN puts grey tin, the reference for Sn, about 0.1 eV per atom too far below white tin, the metal (against the real difference in Mehl et al., arXiv:2010.07168). So a metal's formation energy can be about 0.1 eV too high for each Sn atom, as our fit to measured intermetallics also finds, with a wide scatter. That changes its energy above the hull only where elemental Sn is a competing phase."], "values": {"formation_energy_eV_per_atom": -0.498, "energy_above_hull_meV_per_atom": 22, "cohesive_energy_eV_per_atom": 3.28, "band_gap_eV": 0.0, "states_at_fermi_level_per_eV_per_atom": 0.47, "unenhanced_sommerfeld_coefficient_mJ_per_K2_per_mol_of_atoms": 1.12, "density_g_per_cm3": 6.62, "volume_Å3_per_atom": 30.08, "magnetic_order": "none", "formation_energy_with_spin_orbit_eV_per_atom": -0.5, "band_gap_with_spin_orbit_eV": 0.0, "states_at_fermi_level_with_spin_orbit_per_eV_per_atom": 0.47, "dimensions_of_bonding": 3, "is_polar": false, "nearest_neighbours_Å": {"Ag–Sn": 2.77, "Ba–Ag": 3.65}, "neighbours": {"Ba1": "4 Ag at 3.67 Å and 8 Sn at 3.73 Å", "Ba2": "8 Ag (2 at 3.65, 2 at 3.67 and 4 at 3.75 Å) and 6 Sn (4 at 3.68 and 2 at 3.72 Å) [1 more Sn at 4.16 Å]", "Ag1": "4 Sn (2 at 2.82 and 2 at 2.83 Å), 4 Ag at 3.45 Å and 4 Ba (2 at 3.65 and 2 at 3.67 Å)", "Ag2": "3 Sn (2 at 2.77 and 1 at 2.79 Å) and 6 Ba (2 at 3.67 and 4 at 3.75 Å)", "Sn1": "2 Ag at 2.77 Å, 1 Sn at 2.85 Å and 6 Ba (2 at 3.72 and 4 at 3.73 Å)", "Sn2": "5 Ag (1 at 2.79, 2 at 2.82 and 2 at 2.83 Å) and 4 Ba at 3.68 Å [1 more Ba at 4.16 Å]"}, "lowest_mixture_of_other_formulas": [{"formula": "Ba2AgSn3", "space_group": "Fddd", "share_of_atoms": 0.545, "formation_energy_eV_per_atom": -0.662, "structure_is_by_analogy": true}, {"formula": "BaAgSn", "space_group": "Imm2", "share_of_atoms": 0.273, "formation_energy_eV_per_atom": -0.583, "structure_is_from": "OQMD"}, {"formula": "Ag", "share_of_atoms": 0.182}], "energy_above_that_mixture_meV_per_atom": 22}, "structure": {"cell": {"a": 4.872, "b": 4.876, "c": 27.849}, "sites": [["Ba", "2a", 0, 0, 0], ["Ba", "4j", 0.5, 0, 0.348], ["Ag", "4i", 0, 0, 0.2496], ["Ag", "4j", 0.5, 0, 0.0986], ["Sn", "4i", 0, 0, 0.4489], ["Sn", "4j", 0.5, 0, 0.1987]], "relaxed_in": "r²SCAN", "before_relaxation": {"source": "a calculated one from the Alexandria database", "space_group": "Immm", "cell": {"a": 4.904, "b": 4.908, "c": 28.066}, "sites": [["Ba", "2a", 0, 0, 0], ["Ba", "4j", 0.5, 0, 0.3481], ["Ag", "4i", 0, 0, 0.2497], ["Ag", "4j", 0.5, 0, 0.0985], ["Sn", "4i", 0, 0, 0.4489], ["Sn", "4j", 0.5, 0, 0.1986]]}}, "notes_on_the_results": {"notes": ["The relaxed crystal is itself among the listed phases, one from Alexandria.", "No lower state came from starting with parallel or opposed spins."]}, "run_times": {"relaxation_and_ground_state": ["The learned potential PET-MAD, first guess at the structure, which DFT may not use (11 atoms): 16 s on 4 vCPUs (AMD EPYC).", "r²SCAN single point, 11 runs (11 atoms): from 14 s (96 k-points, light settings) to 36 s (280 k-points) on 4 vCPUs (AMD EPYC), summing to 4.1 min.", "r²SCAN single point, 3 runs (22 atoms, spin-polarised, light settings): from 36 s to 54 s (both of those: 120 k-points) on 16 vCPUs (AMD EPYC), summing to 2.3 min.", "r²SCAN relaxation (11 atoms, 120 k-points, 4 steps): 14 s on 16 vCPUs (AMD EPYC).", "r²SCAN single point with band energies (11 atoms, 128 k-points, bands at 156 k-points): 20 s on 16 vCPUs (AMD EPYC).", "r²SCAN single point with density of states (11 atoms, 72 k-points, 576-point k-mesh for the density of states): 15 s on 16 vCPUs (AMD EPYC).", "r²SCAN+SOC single point with density of states (11 atoms, 72 k-points, 576-point k-mesh for the density of states): 40 s on 16 vCPUs (AMD EPYC).", "Together these used 79 vCPU-minutes."]}}